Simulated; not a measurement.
{"formula": "Sr3CuPtO6", "space_group": "C2/c", "property": "lattice thermal conductivity", "of": {"temperature_K": 300}, "method": {"name": "the phonons' Boltzmann equation with three-phonon, four-phonon and isotope scattering but none by spins, and wave-like tunnelling between branches, on forces from r²SCAN", "program": "The DFT code, phono3py 4.13 and FourPhonon 1.3, with our own scripts for the force constants", "known_error": "In our test of r²SCAN near 300 K on 44 crystals that are bonded in three dimensions, it lay typically 13% above single crystals' measured values and 50% above polycrystals', and one in ten was off by a factor of 2. None of those was a metal or a magnet, or held hydrogen."}, "notes": ["The conductivity is a mean over directions, for the perfect lattice as it is at 0 K, whether or not that survives to this temperature.", "The force constants were fitted to the forces in 36 randomly displaced supercells, with Born charges found by perturbation theory with PBEsol+U, on the crystal as relaxed in that, with a U of 7 eV on Cu.", "The strongest bonds set the cubic forces' share, which says little of a loosely held atom.", "The carriers' medians are weighted by the heat that each mode carries, and that of the free path needn't be the product of the other two. These medians follow whichever modes still carry the heat, so more scattering can raise them.", "Branches are counted from the lowest at each wavevector.", "The phonons' mesh has 250 wavevectors, and a listed mode's share of the heat is that of all its equivalent wavevectors together. The modes nearest Γ also stand for the longer waves that the mesh misses, so their shares, and those of the lowest frequencies, depend on the mesh.", "Tunnelling between branches is in the conductivity, and is left out of the shares of the heat and of the medians.", "The grains' walls are taken to scatter every phonon. The values by axis within one grain have the bulk crystal's tunnelling.", "An element's sites are numbered in the order in which the structure lists them.", "The heat capacity and the diffusivity too are the vibrations' alone.", "Wavevectors q are in the reciprocal axes of the conventional cell.", "The values leave out spin–orbit coupling.", "The remaining notes are on the crystal's structure and ground state.", "r²SCAN can choose the wrong magnetic order, or give one to a crystal that really has none."], "caution": "The crystal's structure or ground state is in some doubt; see the notes after the results.", "values": {"conductivity_W_per_m_K": 5.1, "conductivity_by_axis_W_per_m_K": {"a": 5.4, "b": 3.9, "c": 6.0}, "principal_conductivities_W_per_m_K": [3.9, 4.7, 6.8], "isotopically_pure_conductivity_W_per_m_K": 5.1, "conductivity_in_100_nm_grains_W_per_m_K": 3.7, "conductivity_by_axis_within_one_100_nm_grain_W_per_m_K": {"a": 3.9, "b": 2.7, "c": 4.3}, "frequency_below_which_heat_is_carried_in_100_nm_grains_cm-1": {"50%": 72, "90%": 185}, "percent_of_heat_by_the_lowest_three_branches_in_100_nm_grains": 64, "lattice_thermal_diffusivity_mm2_per_s": 2.1, "isochoric_heat_capacity_MJ_per_m3_K": 2.47, "heat_carriers": {"median_free_path_nm": 30, "median_speed_km_per_s": 2.7, "median_lifetime_ps": 10, "percent_of_heat_capacity_that_carries_half_the_heat": 1.0}, "frequency_below_which_heat_is_carried_cm-1": {"50%": 63, "90%": 157}, "percent_of_heat_by_frequency_cm-1": {"0 to 25": 8, "25 to 50": 30, "50 to 75": 29, "75 to 100": 13, "100 to 125": 6, "125 to 150": 4, "150 to 175": 3, "175 to 200": 2, "200 to 225": 1, "225 to 250": 1, "over 250": 5}, "percent_of_heat_by_branch": {"1": 22, "2": 27, "3": 24, "4": 5, "5": 2, "6": 1, "7 to 66": 19}, "modes_that_carry_the_most_heat": [{"branch": 3, "at": "q = (1/5, 0, 0)", "equivalent_wavevectors": 2, "frequency_cm-1": 36, "speed_km_per_s": 4.9, "lifetime_ps": 39, "percent_of_heat": 3.5}, {"branch": 3, "at": "q = (1/5, 1/5, 0)", "equivalent_wavevectors": 4, "frequency_cm-1": 49, "speed_km_per_s": 4.7, "lifetime_ps": 17, "percent_of_heat": 2.4}, {"branch": 3, "at": "q = (0, 1/5, 0)", "equivalent_wavevectors": 2, "frequency_cm-1": 34, "speed_km_per_s": 4.8, "lifetime_ps": 27, "percent_of_heat": 2.1}, {"branch": 2, "at": "q = (1/5, 0, 0)", "equivalent_wavevectors": 2, "frequency_cm-1": 23, "speed_km_per_s": 3.4, "lifetime_ps": 52, "percent_of_heat": 2.1}, {"branch": 2, "at": "q = (0, 0, 1/5)", "equivalent_wavevectors": 2, "frequency_cm-1": 33, "speed_km_per_s": 3.3, "lifetime_ps": 34, "percent_of_heat": 2.1}, {"branch": 3, "at": "q = (0, 1/5, 1/5)", "equivalent_wavevectors": 4, "frequency_cm-1": 62, "speed_km_per_s": 4.8, "lifetime_ps": 11, "percent_of_heat": 2.1}, {"branch": 3, "at": "q = (0, 0, 1/5)", "equivalent_wavevectors": 2, "frequency_cm-1": 54, "speed_km_per_s": 5.1, "lifetime_ps": 14, "percent_of_heat": 2.0}, {"branch": 2, "at": "q = (0, 1/5, 1/5)", "equivalent_wavevectors": 4, "frequency_cm-1": 38, "speed_km_per_s": 3.2, "lifetime_ps": 23, "percent_of_heat": 2.0}], "heat_capacity_weighted_anharmonic_linewidth_percent_of_frequency": 1.6, "cubic_forces_at_classical_thermal_displacements_percent_of_harmonic": 16, "four_phonon_percent_of_heat_carrying_phonons_scattering": 5, "tunnelling_percent_of_conductivity": 7}, "structure": {"cell": {"a": 9.344, "b": 9.744, "c": 6.687, "beta": 91.55}, "sites": [["Sr", "4e", 0, 0.1008, 0.25], ["Sr", "8f", 0.1855, 0.426, 0.3768], ["Cu", "4e", 0, 0.6943, 0.25], ["Pt", "4c", 0.25, 0.25, 0], ["O", "8f", 0.0557, 0.3382, 0.0358], ["O", "8f", 0.146, 0.072, 0.9288], ["O", "8f", 0.2091, 0.3134, 0.7151]], "relaxed_in": "r²SCAN", "starting_structure": "a measured one from the Crystallography Open Database"}, "ground_state": {"method": "r²SCAN", "program": "dft", "energy_above_hull_meV_per_atom": 0, "magnetic_order": "antiferromagnetic"}, "notes_on_the_results": {"notes": ["The direction of the lowest principal value lies along b.", "The forces are those of the antiferromagnetic state that was calculated, at 0 K. Its spins then have less symmetry than the crystal, so the fit averages the force constants over their domains, and misses the harmonic forces by 0.3%. Heat that the spins carry is left out, and so is their scattering of phonons. That scattering would lower the lattice's part, above all where the spins are disordered. In our test at 300 K, MnF₂, MnO and MnTe, and NiO and Fe₂O₃ with a U, came out at 0.7 to 1.4 times their measured conductivities, but Cr₂O₃ at 3.4 times.", "The conductivity would be 5% higher without four-phonon scattering, and unchanged in the relaxation-time approximation.", "Our own correction for the longest sound waves, which phono3py's mesh samples poorly, gives 14% of the conductivity.", "Tunnelling isn't calculated again for the mean values without four-phonon scattering, with one isotope of each element and in grains, but is held at 0.36 W/(m K).", "By the fitted force constants, the lowest optical mode at Γ is 104 cm⁻¹, with 77% of its kinetic energy on Sr (43% on Sr1 and 34% on Sr2) and 15% on Cu; and the lowest mode of the waves that double the cell, at q = (1/2, 1/2, 0), is 58 cm⁻¹, with 47% of its kinetic energy on Sr (41% on Sr2), 23% on Pt, 16% on Cu and 14% on O.", "A separate calculation of its harmonic spectrum, by frozen waves, found no imaginary mode at its own wavevectors.", "The remaining notes are on the crystal's structure and ground state.", "Without a U, the gap in r²SCAN of a compound with moments on an open d shell can be several times too narrow."]}, "run_times": {"this_property": ["Drawing of randomly displaced supercells: 3 s on 4 vCPUs (Intel Xeon).", "r²SCAN single point, 40 runs (spin-polarised): from 60 s (132 atoms, 4 k-points) to 7.5 min (220 atoms, 2×2×2 k-mesh) on 16 vCPUs (AMD EPYC), summing to 1.7 h.", "PBEsol+U single point, 3 runs (44 atoms, spin-polarised): from 21 s (16 k-points) to 58 s (64 k-points) on 16 vCPUs (AMD EPYC), summing to 1.7 min.", "PBEsol+U search for the lowest filling of the orbitals (44 atoms, 6 k-points, spin-polarised, light settings): 57 s on 4 vCPUs (AMD EPYC).", "PBEsol+U relaxation, 2 runs (44 atoms, spin-polarised): 42 s (16 k-points, 6 steps) and 52 s (36 k-points, 2 steps) on 16 vCPUs (AMD EPYC).", "PBEsol+U single point with band energies, 2 runs (44 atoms, 64 k-points, spin-polarised): 69 s (bands at 29 k-points) and 2.3 min (bands at 128 k-points) on 16 vCPUs (AMD EPYC).", "PBEsol+U DFPT permittivity and Born charges with their ground state (44 atoms, 48 k-points, 96-point k-mesh for the field's response in a reduced basis, spin-polarised): 21 min on 32 vCPUs (AMD EPYC).", "phono3py and FourPhonon, phonon Boltzmann transport with three-phonon scattering and randomly sampled four-phonon processes, after a fit of force constants to given forces (22 atoms, 250 three-phonon q-points): 5.0 min on 16 vCPUs (AMD EPYC).", "Together these used 41 vCPU-hours."]}}